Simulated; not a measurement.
{"formula": "MgGe(SO4)3", "space_group": "R3c", "property": "band gap", "method": {"name": "HSE06, without phonons or spin–orbit coupling, but for the values that name the coupling", "program": "dft"}, "caution": "The crystal's structure or ground state is in some doubt; see the notes after the results.", "structure": {"cell": {"a": 8.139, "c": 22.682}, "sites": [["Mg", "6a", 0, 0, 0.0018], ["Ge", "6a", 0, 0, 0.2024], ["S", "18b", 0.0625, 0.3688, 0.2724], ["O", "18b", 0.0537, 0.2137, 0.5592], ["O", "18b", 0.0902, 0.207, 0.2543], ["O", "18b", 0.1009, 0.463, 0.6242], ["O", "18b", 0.1988, 0.4431, 0.3247]], "relaxed_in": "r²SCAN", "starting_structure": "a calculated one from the Materials Project"}, "values": {"band_gap_eV": 4.86, "gap_type": "direct", "valence_top_at": "Γ", "conduction_bottom_at": "Γ", "least_direct_gap_eV": 4.86, "band_gap_with_spin_orbit_eV": 4.86}, "ground_state": {"method": "r²SCAN", "program": "dft", "energy_above_hull_meV_per_atom": 3, "band_gap_eV": 3.62, "magnetic_order": "none"}, "notes_on_the_results": {"notes": ["Spin–orbit coupling doesn't change the gap in r²SCAN on this structure, and so is taken not to change HSE06's.", "The remaining notes are on the crystal's structure and ground state.", "The crystal's relaxation moved far from the starting structure."], "on_the_method": {"known_error": "In our tests on crystals other than halides to which it gave 4 to 6 eV, HSE06 missed 14 measured band gaps by 0.4 eV on average, nearly always too narrow, and 28 edges of absorption by as much, either way."}}, "run_times": {"this_property": ["HSE06 single point with band energies (34 atoms, 16 k-points, bands at 2 k-points): 45 s on 16 vCPUs (AMD EPYC).", "r²SCAN+SOC single point with band energies (34 atoms, 25 k-points, with a search for the band edges over many further k-points): 84 s on 16 vCPUs (AMD EPYC).", "Together these used 34 vCPU-minutes.", "Of these, the runs added for a study of the band edges with spin–orbit coupling (methods run: r²SCAN+SOC) used 22 vCPU-minutes.", "A calculation may also rest on runs that weren't added for it."]}}